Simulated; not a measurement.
{"formula": "KGdHgTe3", "space_group": "Cmcm", "property": "refractive index and optical absorption", "method": {"name": "r²SCAN+rVV10 by independent particles, moved to HSE06's gap, without excitons, local fields, phonons or spin–orbit coupling", "program": "dft", "known_error": "We have no test on magnets, and in our tests on 54 other crystals with direct gaps over 1.2 eV, it missed the refractive index measured below the gap by 3% on average."}, "notes": ["The onsets share the error of HSE06's gap. In our tests on 150 semiconductors to which it gave 1 to 4 eV, HSE06 missed the measured gap by 0.3 eV on average, and was up to about 1 eV too narrow in ionic ones.", "The remaining notes are on the crystal's structure and ground state.", "The gap in r²SCAN+rVV10 is typically 20 to 30% too narrow, by our tests.", "With spin–orbit coupling a gap in r²SCAN+rVV10 is usually too narrow, so it needn't be nearer the real one than the gap without.", "r²SCAN+rVV10 can choose the wrong magnetic order, or give one to a crystal that really has none."], "caution": "Some of these results are doubtful; see the notes after them.", "structure": {"cell": {"a": 4.465, "b": 15.477, "c": 11.737}, "sites": [["K", "4c", 0, 0.2425, 0.25], ["Gd", "4a", 0, 0, 0], ["Hg", "4c", 0, 0.5392, 0.25], ["Te", "4c", 0, 0.9214, 0.25], ["Te", "8f", 0, 0.3635, 0.55]], "relaxed_in": "r²SCAN+rVV10", "starting_structure": "a calculated one from the Open Quantum Materials Database"}, "values": {"refractive_index_at_long_wavelengths": 2.77, "electronic_permittivity": 7.67, "refractive_index_at_589_nm": 3.24, "refractive_index_at_589_nm_by_polarisation": {"along a": 3.29, "along b": 3.06, "along c": 3.37}, "birefringence_at_long_wavelengths": 0.183, "birefringence_at_589_nm": 0.314, "abbe_number": null, "onset_of_direct_absorption_at_1_per_μm_eV": 1.85, "onset_above_band_gap_eV": 0.21, "onset_of_direct_absorption_at_10_per_μm_eV": 2.49, "direct_absorption_at_589_nm_per_μm": 4.5, "efficiency_of_an_ideal_solar_cell_0.5_μm_thick_by_direct_absorption_percent": 24.4}, "ground_state": {"method": "r²SCAN+rVV10", "program": "dft", "energy_above_hull_meV_per_atom": 10, "magnetic_order": "antiferromagnetic"}, "notes_on_the_results": {"notes": ["Every transition is moved up by 0.37 eV, which makes the least direct gap 1.64 eV, as in HSE06. That is also its band gap.", "The transition across r²SCAN+rVV10's least direct gap is allowed: its Kane energy 2|p|²/m is 1.06 eV, as a mean over polarisations (3.2 along a, 0.00 along b and 0.00 along c).", "Some polarisation reaches 1 per μm at 1.69 eV, and at 1.88 eV all of them do, a spread of 0.19 eV. By axis, it is first reached at 1.69 eV along a, 1.88 eV along b and 1.88 eV along c.", "Up to 9 eV, the mean ε₂, smoothed by 0.1 eV, has peaks of 12 at 3.7 eV and 8.5 at 5.1 eV.", "Light of 589 nm lies above the direct gap, so the index there is the real part of a complex one, which we haven't tested and which can change fast with the wavelength. The mean index rises by 0.2452 from 656 to 486 nm, for an Abbe number of 9.1, which doesn't count, since the crystal absorbs at or near those wavelengths.", "Sunlight (AM1.5G) offers 24.2 mA/cm² above the band gap of 1.64 eV, of which a film 500 nm thick on a mirror, with no reflection at its front, absorbs 19.8. With only the radiative loss of a perfect absorber with that gap, a film's efficiency would be 24.4%.", "In a magnet one shift for all transitions is crude, and those within an ion's own shell, which colour many such crystals, are missing. If p, d or f levels of Hg and Te form a band edge, spin–orbit coupling mixes them, which can shrink the spread between polarisations. r²SCAN+rVV10 misplaces the f levels of Gd, so the transitions from or to them are unreliable.", "Spin–orbit coupling, which is left out, narrows the band gap by an estimated 0.21 eV, and may move the onsets by as much. The absorption at 589 nm could then be much stronger.", "The remaining notes are on the crystal's structure and ground state.", "The ground state's band edges weren't searched for again with spin–orbit coupling, so its gap with that may be too wide."]}, "run_times": {"this_property": ["HSE06 single point with band energies (24 atoms, 12 k-points, bands at 7 k-points, spin-polarised): 88 s on 32 vCPUs (Intel Xeon).", "PBEsol+U single point (24 atoms, 4 k-points, spin-polarised): 28 s on 4 vCPUs (Intel Xeon).", "HSE06 single point (24 atoms, 12 k-points, spin-polarised): 64 s on 32 vCPUs (Intel Xeon).", "r²SCAN+rVV10 single point with independent-particle optics (24 atoms, 72 k-points, 377 bands, k·p interpolation between the k-points, spin-polarised): 11 min on 16 vCPUs (Intel Xeon).", "r²SCAN+rVV10 single point with independent-particle optics (24 atoms, 72 k-points, 1 k-point for the optics, 88 empty bands, spin-polarised): 7.3 min on 16 vCPUs (Intel Xeon).", "Together these used 6.3 vCPU-hours."]}}